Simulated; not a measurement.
{"title": "The residual resistivity of NbSi2 (C40) with vacancies on sites of Nb, 5.8 for each 100 of all its sites, which is 17% of its Nb sites", "composition, at.%": {"Nb": 29.2, "Si": 70.8}, "the perfect crystal": "NbSi2 (C40), P6_222 (180)", "series": ["The residual resistivity of NbSi2 (C40) with vacancies on sites of Nb", "The residual resistivity of NbSi2 (C40) with defects, about 6 for each 100 of all the crystal's sites", "The residual resistivity of silicides with vacancies on sites of the other element, about 6 for each 100 of all the crystal's sites"], "method": "The Kubo–Greenwood formula, summed by our own script on the levels and velocities of plane-wave PAW DFT in VASP 6.6.1, in r²SCAN, PBEsol and LDA, all on structures that PBEsol relaxed at 400 eV on 2×2×2 k-points. Each method has one self-consistent run on each cell, on 8 other inequivalent k-points, at 400 eV, with a Gaussian smearing of 0.1 eV and the PBE PAW datasets Si and Nb_pv. The runs have no spin, and no moments were tried. A periodic cell conducts perfectly by itself, so each one's conductivity, as a mean over directions, was summed with an added scattering rate η of 0.1 to 0.5 eV (a Lorentzian's half width), and fitted to 1/(ρ + aη) + cη. The result is the cells' mean ρ, and the extrapolation is our own. The atoms are at rest, so it leaves out phonons, as well as grain boundaries, surfaces, spin–orbit coupling and localisation beyond the cell.", "structures found by": "Three supercells of different shapes each had 63 Nb and 126 Si sites. In each, 11 random Nb atoms were taken out. Each cell was shaken and relaxed on the learned potential PET-MAD, and PBEsol then relaxed its atoms and its cell. The disorder is frozen in, and wasn't annealed. We didn't calculate whether the crystal would hold so much, or would hold it in this form, so a real film may instead have other defects, clusters or a second phase.", "our tests": "We compared about 680 of our results with about 3 defects for each 100 sites, in PBEsol, with the dilute limit by another method and program, which they needn't match exactly. In hosts with ample carriers, about 530 defects with no spin gave a median of 0.99 times that limit, with four fifths between 0.78 and 1.22 times, and all between 0.3 and 2.5. Another 70 weak scatterers, whose limit is under 5 µΩ·cm, gave 0.8 to 2.3 times, and 34 that were run with spin 0.2 to 1.9. In semimetals and other hosts with few carriers, 46 gave 0.1 to 3.3 times. That leaves out the cases that we call unresolved and ten whose guests lay in another place, and no larger amount was compared. The functionals share these errors, so their spread is no bound on them.", "lab check": "This method narrowly passed its lab check on crystals. r²SCAN (or PBEsol, for three with moments) was off by a factor of 1.32 on average, where our limit for passing is 1.35, against the measured residual resistivities of 21 crystals with 2 to 26% of vacancies or solutes. It gave 0.6 to 1.3 times the measured value, but 3.5 times for one nitride whose perfect crystal is unstable. It put in the right order all ten pairs that differ only in amount, and whose measured values differ by over 20%. None had interstitials or exchanged atoms, and none was of NiAl, TiN, Ru, Mo, Rh or Ir.", "results": {"r²SCAN": {"the residual resistivity, in µΩ·cm": 205, "the same from each cell alone, µΩ·cm": [182, 238, 195], "the same from η of 0.2 to 0.6 eV, µΩ·cm": 211, "the same for the perfect crystal, which should give zero, µΩ·cm": 6.4, "states at the Fermi level, per eV and atom": 0.29, "the perfect crystal's states there": 0.37}, "PBEsol": {"the residual resistivity, in µΩ·cm": 204, "the same from each cell alone, µΩ·cm": [184, 234, 195], "the same from η of 0.2 to 0.6 eV, µΩ·cm": 209, "the same for the perfect crystal, which should give zero, µΩ·cm": 7.4, "states at the Fermi level, per eV and atom": 0.32, "the perfect crystal's states there": 0.4}, "LDA": {"the residual resistivity, in µΩ·cm": 205, "the same from each cell alone, µΩ·cm": [184, 234, 196], "the same from η of 0.2 to 0.6 eV, µΩ·cm": 209, "the same for the perfect crystal, which should give zero, µΩ·cm": 7.4, "states at the Fermi level, per eV and atom": 0.32, "the perfect crystal's states there": 0.4}}, "the methods' range, as % of their mean": 0, "the resistivity over the number of defects for each 100 of all the sites, µΩ·cm": {"r²SCAN": 35, "PBEsol": 35, "LDA": 35}, "each element's rough share of the states at the Fermi level within the atoms' spheres, in r²SCAN, %": {"Nb": 76, "Si": 24}, "the relaxed cells, in PBEsol": {"density, g/cm³": 5.19, "the perfect crystal's density, g/cm³": 5.71, "swelling over the perfect crystal with as many sites, % by volume (unsure by 0.5 points or more)": -1.9, "the largest principal strain of any cell against the perfect crystal, at equal volumes, % (unsure by up to 2 points)": 0.6, "rms move of the atoms from their sites, Å": 0.11, "shortest and typical distance from an atom of the first element to the nearest of the second, Å": {"Nb–Nb": [3.14, 3.19], "Nb–Si": [2.48, 2.59], "Si–Si": [2.4, 2.54]}}, "the first cell": {"vectors, Å": [[-11.84, 4.119, -0.01], [2.358, 4.125, -13.137], [-7.089, -12.297, -6.546]], "atoms, Å": [["Si", -9.4, -1.87, -16.34], ["Si", -12.95, -0.6, -14.34], ["Si", -13.09, -4.71, -5.42], ["Si", -11.9, -2.59, -16.36], ["Si", -8.36, -3.45, -14.3], ["Si", -10.62, -3.41, -18.49], ["Si", -7.02, -5.45, -9.88], ["Si", -10.7, -4.71, -7.63], ["Si", -8.16, -4.72, -12.03], ["Si", -9.43, -6.83, -9.79], ["Si", -5.9, -7.36, -7.52], ["Si", -8.32, -7.5, -11.99], ["Si", -4.55, -2.0, -16.2], ["Si", -7.9, -0.95, -14.4], ["Si", -8.52, -4.39, -5.3], ["Si", -6.96, -2.63, -16.34], ["Si", -3.69, -3.43, -14.3], ["Si", -8.24, -7.55, -5.4], ["Si", -9.45, -1.27, -9.85], ["Si", -13.06, -0.63, -7.67], ["Si", -10.55, -0.58, -12.08], ["Si", -11.83, -2.76, -9.85], ["Si", -8.26, -3.29, -7.57], ["Si", -10.67, -3.42, -12.04], ["Si", -9.57, -1.31, -3.3], ["Si", -10.72, 3.48, -14.28], ["Si", -10.56, -0.59, -5.51], ["Si", -11.7, -2.53, -3.13], ["Si", -5.98, 0.56, -14.29], ["Si", -10.82, -3.45, -5.28], ["Si", -14.23, -1.27, -9.87], ["Si", -5.92, -4.83, -7.57], ["Si", -3.5, -4.72, -12.03], ["Si", -4.82, -6.76, -9.92], ["Si", -12.99, -3.44, -7.64], ["Si", -15.45, -3.4, -12.02], ["Si", -14.24, -1.33, -3.31], ["Si", -3.75, -0.7, -14.21], ["Si", -3.56, -4.75, -5.47], ["Si", -2.3, -2.81, -16.54], ["Si", -10.73, 0.7, -14.42], ["Si", -15.25, -3.38, -5.39], ["Si", -4.75, -1.26, -9.86], ["Si", -8.3, -0.73, -7.61], ["Si", -5.89, -0.74, -12.1], ["Si", -7.08, -2.77, -9.85], ["Si", -3.49, -3.43, -7.65], ["Si", -5.88, -3.27, -12.13], ["Si", -4.78, -1.32, -3.3], ["Si", -6.07, 3.42, -14.21], ["Si", -5.92, -0.61, -5.45], ["Si", -7.39, -2.86, -3.48], ["Si", -1.18, 0.66, -14.25], ["Si", -5.9, -3.42, -5.49], ["Si", -7.1, 2.82, -9.87], ["Si", -10.69, 3.51, -7.68], ["Si", -8.28, 3.34, -12.16], ["Si", -9.43, 1.33, -9.9], ["Si", -5.91, 0.79, -7.59], ["Si", -8.3, 0.75, -12.14], ["Si", -7.03, 2.7, -3.34], ["Si", -10.71, 3.5, -1.14], ["Si", -8.19, 3.42, -5.5], ["Si", -9.48, 1.34, -3.3], ["Si", -5.9, 0.65, -1.11], ["Si", -8.31, 0.65, -5.46], ["Si", -11.82, 2.83, -9.89], ["Si", -3.59, -0.61, -7.67], ["Si", -1.14, -0.65, -12.07], ["Si", -2.35, -2.77, -9.85], ["Si", -10.6, 0.7, -7.69], ["Si", -13.08, 0.67, -12.09], ["Si", -11.86, 2.85, -3.31], ["Si", -3.63, -0.64, -1.11], ["Si", -1.16, -0.61, -5.48], ["Si", -2.42, -2.8, -3.29], ["Si", -8.28, 4.76, -14.27], ["Si", -13.1, 0.71, -5.51], ["Si", -2.37, 2.86, -9.86], ["Si", -5.91, 3.35, -7.59], ["Si", -3.53, 3.46, -12.07], ["Si", -4.75, 1.33, -9.85], ["Si", -1.13, 0.7, -7.67], ["Si", -3.61, 0.68, -12.05], ["Si", -9.46, -9.47, -9.82], ["Si", -13.1, -8.82, -7.64], ["Si", -10.58, -8.82, -12.02], ["Si", -4.85, 1.42, -3.36], ["Si", -1.12, 0.7, -1.08], ["Si", -3.69, 0.72, -5.48], ["Si", -11.76, -5.29, -16.43], ["Si", -15.4, -4.72, -14.22], ["Si", -12.98, -4.72, -18.61], ["Si", -7.09, 5.45, -9.88], ["Si", -10.58, -7.5, -14.21], ["Si", -5.97, 4.76, -12.05], ["Si", -11.83, -5.38, -9.82], ["Si", -15.51, -4.71, -7.6], ["Si", -12.97, -4.74, -12.02], ["Si", -14.21, -6.86, -9.82], ["Si", -10.58, -7.53, -7.6], ["Si", -13.04, -7.55, -12.01], ["Si", -9.46, 6.96, -9.87], ["Si", -8.3, -8.81, -14.19], ["Si", 1.21, 3.48, -12.04], ["Si", 0.01, 1.35, -9.87], ["Si", -8.22, 4.78, -7.68], ["Si", -10.71, 4.79, -12.08], ["Si", -16.65, -5.49, -9.72], ["Si", -8.31, -8.81, -7.63], ["Si", -5.84, -8.8, -11.97], ["Si", -7.01, -10.87, -9.74], ["Si", -15.33, -7.53, -7.66], ["Si", -10.7, 4.81, -5.47], ["Si", -14.27, -1.21, -16.45], ["Si", -5.83, -5.03, -13.78], ["Si", -5.93, -9.12, -5.85], ["Si", -4.72, -6.85, -16.39], ["Si", -12.93, -3.42, -14.22], ["Si", -15.42, -3.32, -18.65], ["Si", -7.06, -5.21, -16.36], ["Si", -10.57, -4.72, -14.28], ["Si", -8.37, -4.72, -18.51], ["Si", -9.43, -6.79, -16.4], ["Si", -5.84, -7.45, -14.17], ["Si", -1.25, 4.8, -12.03], ["Nb", -15.39, -6.14, -5.46], ["Nb", -10.61, -2.0, -14.18], ["Nb", -10.64, -6.11, -12.01], ["Nb", -8.3, -6.03, -7.54], ["Nb", -7.09, -8.15, -9.8], ["Nb", -10.66, -6.1, -5.44], ["Nb", -13.01, -2.01, -12.04], ["Nb", -10.67, -2.04, -7.66], ["Nb", -9.44, -4.08, -9.84], ["Nb", -12.97, -1.97, -5.47], ["Nb", -15.36, -2.03, -7.68], ["Nb", -14.24, -4.07, -9.83], ["Nb", -1.23, -2.02, -14.25], ["Nb", -8.28, -2.01, -12.05], ["Nb", -5.89, -2.02, -7.65], ["Nb", -4.74, -4.04, -9.81], ["Nb", -3.65, 2.02, -14.29], ["Nb", -4.85, -4.13, -3.27], ["Nb", -10.66, 2.08, -12.08], ["Nb", -8.28, 2.05, -7.68], ["Nb", -7.1, 0.02, -9.85], ["Nb", -10.66, 2.09, -5.5], ["Nb", -8.3, 2.03, -1.1], ["Nb", -7.18, -0.07, -3.23], ["Nb", -3.51, -2.04, -12.01], ["Nb", -13.01, 2.11, -7.69], ["Nb", -11.82, 0.03, -9.87], ["Nb", -3.56, -1.98, -5.48], ["Nb", -1.21, -2.01, -1.11], ["Nb", -11.88, 0.08, -3.35], ["Nb", -5.94, 2.02, -12.06], ["Nb", -3.53, 2.09, -7.69], ["Nb", -2.36, 0.03, -9.87], ["Nb", -10.65, -10.23, -7.65], ["Nb", -2.39, 0.06, -3.28], ["Nb", -8.31, 6.18, -12.09], ["Nb", -12.96, -6.15, -14.23], ["Nb", -4.74, 4.14, -9.85], ["Nb", -15.37, -6.11, -12.02], ["Nb", -13.02, -6.13, -7.64], ["Nb", -11.82, -8.16, -9.81], ["Nb", -1.2, 2.07, -12.06], ["Nb", 1.19, 2.1, -7.66], ["Nb", -9.46, 4.15, -9.88], ["Nb", -1.18, 2.08, -5.46], ["Nb", -9.44, 4.09, -3.33], ["Nb", -5.95, -6.08, -18.56], ["Nb", -15.32, -2.01, -14.22], ["Nb", -14.17, -4.08, -16.42], ["Nb", -10.66, -6.13, -18.61], ["Nb", -8.21, -6.09, -14.2], ["Nb", -7.08, -8.16, -16.39]]}, "run_times": ["relaxations with the learned potential PET-MAD, and not DFT, 4 runs (178 to 189 atoms): 27 to 47 s each on 4 vCPUs (AMD EPYC, Intel Xeon).", "PBEsol relaxation, in VASP, 5 runs (178 to 189 atoms): 319 to 3,673 s each on 32 vCPUs (AMD EPYC).", "r²SCAN single point with optical matrix elements, in VASP, 6 runs (178 to 189 atoms): 1,171 to 2,365 s each on 32 vCPUs (AMD EPYC, Intel Xeon).", "PBEsol single point with optical matrix elements, in VASP, 6 runs (178 to 189 atoms): 994 to 1,901 s each on 32 vCPUs (AMD EPYC, Intel Xeon).", "LDA single point with optical matrix elements, in VASP, 6 runs (178 to 189 atoms): 868 to 1,474 s each on 32 vCPUs (AMD EPYC, Intel Xeon)."]}